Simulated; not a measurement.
{"formula": "Fr2KScI6", "space_group": "Fm-3m", "property": "electric field gradients and quadrupole couplings", "method": {"name": "r²SCAN+rVV10", "program": "dft", "known_error": "In our tests on 74 crystals, 83 quadrupole couplings of various elements lay typically 10% from the measured ones, and within 25% four times in five, though small ones can be far off."}, "notes": ["The gradients are for atoms at rest. Vzz is the tensor's principal value of largest size. A coupling is the size of eQVzz/h, for the isotope's tabulated quadrupole moment Q (Stone, IAEA, INDC(NDS)-0833, 2021).", "Spin–orbit coupling is left out, which can move the gradients at and beside I. In our tests it moved some heavy elements' by next to nothing, and Bi's in Bi₂Se₃ by over half.", "The remaining notes are on the crystal's structure and ground state.", "Nearly all the compounds of Fr from which the hull is built are copies of like elements' compounds, so a missing competing phase is likelier than usual.", "The gap of a halide in r²SCAN+rVV10 is typically 25 to 35% too narrow, by our tests.", "With spin–orbit coupling a gap in r²SCAN+rVV10 is usually too narrow, so it needn't be nearer the real one than the gap without."], "values": {"sites": {"Fr": {"Vzz_1e21_V_per_m2": 0.0}, "K": {"Vzz_1e21_V_per_m2": 0.0}, "Sc": {"Vzz_1e21_V_per_m2": 0.0}, "I": {"Vzz_1e21_V_per_m2": 17.3, "asymmetry": 0.0, "Vzz_axis": "along ⟨100⟩ (towards a neighbouring Sc)", "isotope": "127I", "quadrupole_coupling_size_MHz": 288, "highest_NQR_line_MHz": 86.5}}}, "structure": {"cell": {"a": 12.28}, "sites": [["Fr", "8c", 0.25, 0.25, 0.25], ["K", "4a", 0, 0, 0], ["Sc", "4b", 0.5, 0.5, 0.5], ["I", "24e", 0.2665, 0, 0]], "relaxed_in": "r²SCAN+rVV10", "starting_structure": "a guess, made by putting other elements into another crystal's structure, with its cell estimated from like compounds, by learned potentials and a fit to DFT's volumes"}, "ground_state": {"method": "r²SCAN+rVV10", "program": "dft", "energy_above_hull_meV_per_atom": 32, "magnetic_order": "none"}, "notes_on_the_results": {"notes": ["Among the atoms of I, Vzz lies along 3 different directions.", "By Löwdin's projections, I's p orbital along the axis of Vzz holds 1.76 electrons, and the two across it 1.90 each on average. These counts move charge from anions to cations, so they compare only between sites with like neighbours, and to about 0.03 electron. In our tests an imbalance of under 0.2 electron followed the gradient poorly."]}, "run_times": {"this_property": ["r²SCAN+rVV10 single point with electric field gradients (10 atoms, 5×5×5 k-mesh): 45 s on 4 vCPUs (Intel Xeon).", "r²SCAN+rVV10 single point (10 atoms, 5×5×5 k-mesh): 53 s on 4 vCPUs (Intel Xeon).", "Together these used 6.5 vCPU-minutes."]}}